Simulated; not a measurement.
{"formula": "Hf2Cu2Al", "space_group": "P4/mbm", "property": "orbital make-up of the electronic states", "method": {"name": "r²SCAN, with Löwdin's projections of the states", "program": "our DFT code", "known_error": "In our tests on 61 crystals, our DFT code and VASP agreed within 0.05 eV on a centre and 1 point on a share nine times in ten, but another choice of orbitals often changes a share by 10 to 60% of itself, and typically moves a centre by 0.1 eV, or by 0.3 for an early metal's d and 0.7 for a metal's p."}, "notes": ["Our DFT code projects the states on free atoms' orbitals, made orthogonal by Löwdin's method, and our own script averages over energy, so counts and shares are approximate.", "A shell's centre is the mean energy of the middle 80% of its filled states, over all its element's atoms, and its marks are the means around their 10% and 90% points. Its count includes its share of the bonds, so a formally empty shell has one too.", "Energies are from the Fermi level, and states are counted down to −12 eV, or −17 for Hf 5d and Al 3p. A shell may have gaps between its marks, so its centre is a mean and needn't be a level. Weight in a distant band can pull a mark far out, and the centre too.", "Densities of states are of both spins, and are converged to about 5%, except beside narrow peaks and in dips. Those at the Fermi level are averaged over about 0.1 eV, so beside a steep edge they take in its tail.", "The rest of the states lies in shells that aren't named, such as most elements' outer s, or in no orbital, as between the atoms. Most metals' empty p shells aren't projected on, so their neighbours' counts and shares take in part of that weight.", "These states are calculated without spin–orbit coupling, which would split Hf 5d."], "structure": {"cell": {"a": 6.73, "c": 3.66}, "sites": [["Hf", "4g", 0.17, 0.67, 0], ["Cu", "4h", 0.3717, 0.8717, 0.5], ["Al", "2b", 0, 0, 0.5]], "relaxed_in": "r²SCAN", "starting_structure": "a calculated one from the Alexandria database"}, "values": {"filled_shells": {"Hf 5d": {"electrons_per_atom": 3.1, "centre_eV": -2.32, "lower_mark_eV": -5.3, "upper_mark_eV": -0.3}, "Cu 3d": {"electrons_per_atom": 9.6, "centre_eV": -3.91, "lower_mark_eV": -4.7, "upper_mark_eV": -2.9}, "Al 3p": {"electrons_per_atom": 2.7, "centre_eV": -2.82, "lower_mark_eV": -6.0, "upper_mark_eV": -0.7}}, "states_at_the_fermi_level_per_eV_per_atom": 0.49, "mean_states_per_eV_per_atom_in_ranges_from_the_fermi_level": {"−1.5 to 0 eV": 0.68, "−0.3 to 0 eV": 0.53, "0 to 0.3 eV": 0.45, "0 to 1.5 eV": 0.58}, "shares_at_the_fermi_level_percent": {"Hf 5d": 70, "Cu 3d": 10, "Al 3p": 7, "the rest": 13}, "states_at_the_fermi_level_per_eV_per_atom_of_its_element": {"Hf 5d": 0.85, "Cu 3d": 0.12, "Al 3p": 0.17}}, "ground_state": {"method": "r²SCAN", "program": "our DFT code", "energy_above_hull_meV_per_atom": 22, "magnetic_order": "none"}, "notes_on_the_results": {"notes": ["Within 1.5 eV of the Fermi level the density of states, per eV and atom and averaged over about 0.1 eV, is highest (0.88) at +0.60 eV. It stays above half of that from +0.33 to +1.08 eV. Within 1.5 eV of the Fermi level it is lowest (0.40) at +0.25 eV."]}, "run_times": {"this_property": ["Our DFT code, r²SCAN single point with density of states (10 atoms, 360 k-points, 1,800-point k-mesh for the density of states): 21 s on 16 vCPUs (AMD EPYC)."]}}